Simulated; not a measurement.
{"series": "Guests making the same hops into vacancies of amorphous ZrB₂, in which only the guest changes", "guest": "Cu", "host": "amorphous ZrB₂", "what": "One Cu atom on a site of Zr, hopping into a vacancy of that site's element beside it. A real glass needn't diffuse by vacancies, which can close up, above all when it's warm.", "method": "Plane-wave PAW DFT in our DFT code, in neutral cells at the host's own lattice, with a Gaussian smearing of 0.1 eV and no vibrational terms. r²SCAN relaxed the atoms to about 0.025 eV/Å, and ran climbing-image elastic bands to 0.06, at the one k-point (¼, ¼, ¼) and without the program's default test that a top has only one unstable direction. Its energies are single points with a search for lower electronic states, on a shifted 2×2×2 mesh, with a smooth cutoff centred on 510 eV, and are extrapolated to no smearing. PBEsol and RPBE have the same structures, scaled to the host's volume in that functional, with no relaxation or search of their own, so a very low barrier can come out negative. They start from r²SCAN's state, or for a foreign guest from V to Ni afresh, with a moment on it.", "search": "The learned potential PET-MAD-S 1.6 tried 24 random vacancies, each with up to three of its nearest like atoms. 23 stayed open at both ends of a hop with a barrier, and each took its easiest such hop. r²SCAN ran 12 of them for the host's own atom, and these are among those that it confirmed. So they aren't a fair sample of all its sites, and probably favour that atom over a guest. A guest starts from that atom's band. The potential also relaxed three bowed paths for it, and r²SCAN ran the lowest that went another way, if that was about as low. Other neighbours' hops, and the vacancy's way back round the guest, weren't tried.", "definitions": "The substitution energy is that of exchanging a host atom for the guest, with both elements as reservoirs. It and the binding count from any lower state to which the host relaxed once its atom was put back (host_settled_by_eV). A vacancy's formation energy is against its own element too. The binding is positive where the guest makes the vacancy cheaper to form. The barrier is the path's top over its start. The activation over the host's own atom is the guest's barrier, less that atom's on the same hop and less the binding. An element's reference is its crystal, relaxed in each functional: face-centred cubic Cu; hexagonal close-packed Zr. A rate is (kT/h) exp(−barrier/kT), with that prefactor assumed, for a guest that is already at the start. It ignores the hop back, and so is no rate of diffusion. Neighbours lie within 0.45 Å of the sum of the two covalent radii. Charges and volumes are Bader's, and are null where the program warned of unstable basins at or beside the guest, and for Be, whose charges proved erratic. Moments are Hirshfeld's, and in a host that is otherwise no magnet a small one on the cell alone may be an artefact. atoms_near lists those within 3.6 Å of the guest, by their x, y and z from it in Å. band is at the one k-point, and gives each image's distance of the guest from its start in Å, and its energy in eV. Of the other bands, an unfinished one was usually stopped as too high, so its top is no saddle, and one to no well ends under 0.05 eV below its top. band's_warnings are the program's own codes. estimated_change_at_a_relaxed_volume_eV comes from the pressures and the bulk modulus, and isn't included in any value.", "lab_check": "This sort of host hasn't been checked. In metallic glasses, changes between guests in the main method's mean activation over the host's own atom missed those in measured activation energies of diffusion by 105% of their size.", "known_errors": "Sites differ, and one guest's barriers in one host scatter by a median 60% of their mean. A missed path leaves a barrier too high. Twice as many bowed paths from another seed moved 48 barriers by a mean of 0.000 eV (0.0% of their mean size). Going from the one k-point to the mesh moved 1309 barriers of voids and vacancies by a mean of 0.05 eV (5% of their mean size), and a 3×3×3 mesh then moved 16 voids' barriers by a mean of 0.02 eV (1% of their mean size). VASP's r²SCAN, on the same structures, differed from 23 barriers by a mean of 0.005 eV (0.5% of their mean size). The test of a top's order left 13 voids' barriers unchanged, 12 of them in metallic glasses. Three more, in trial cells of nitrides, gave no comparison, as the repeat found a lower start. No larger cell was tried.", "the_host": {"cells": "3 periodic cells with no surface, chosen from four or five for a low energy and no strong Bragg peak, though so small a cell can be partly ordered or demixed. Learned potentials quenched them from the melt (NEP89, under 1 GPa, at about 9 and 40 K/ps). The learned PET-MAD-S 1.6 annealed each briefly and kept whichever of 600 or more local disturbances, swaps of unlike atoms among them, lowered it, and r²SCAN relaxed it to about zero stress. Such a glass can still settle further, and a deposited film can be more porous, less pure or crystalline.", "atoms_in_a_cell": {"B": 80, "Zr": 40}, "in_r²SCAN_without_spin": {"density_g_cm3": 5.58, "one_cell's_rough_bulk_modulus_GPa": 190, "states_at_the_Fermi_level_per_eV_and_atom": 0.25, "mean_Bader_charges_e": {"B": -0.79, "Zr": 1.57}}}, "over_the_hops": {"on_Zr_sites": {"substitution_energy_eV": {"count": 4, "mean": {"r²SCAN": 2.54, "PBEsol": 2.61, "RPBE": 2.39}, "r²SCAN's_range": [1.87, 3.17], "r²SCAN's_standard_error": 0.28, "methods'_agreement_beyond_0.05_eV": {"on_each_member's_sign": {"agree": 4, "disagree": 0}, "on_each_pair's_order": {"agree": 6, "disagree": 0}}}, "binding_to_the_vacancy_eV": {"count": 4, "mean": {"r²SCAN": 0.19, "PBEsol": 0.19, "RPBE": 0.2}, "r²SCAN's_range": [-0.02, 0.33], "r²SCAN's_standard_error": 0.08, "methods'_agreement_beyond_0.05_eV": {"on_each_member's_sign": {"agree": 3, "disagree": 0, "too_close_to_tell": 1}, "on_each_pair's_order": {"agree": 5, "disagree": 0, "too_close_to_tell": 1}}}, "barrier_eV": {"count": 4, "mean": {"r²SCAN": 0.63, "PBEsol": 0.71, "RPBE": 0.6}, "r²SCAN's_range": [0.19, 1.04], "r²SCAN's_standard_error": 0.18, "methods'_agreement_beyond_0.05_eV": {"on_each_member's_sign": {"agree": 4, "disagree": 0}, "on_each_pair's_order": {"agree": 5, "disagree": 0, "too_close_to_tell": 1}}}, "activation_over_the_host's_own_atom_eV": {"count": 4, "mean": {"r²SCAN": -0.86, "PBEsol": -0.88, "RPBE": -0.92}, "r²SCAN's_range": [-1.27, 0.22], "r²SCAN's_standard_error": 0.36, "methods'_agreement_beyond_0.05_eV": {"on_each_member's_sign": {"agree": 3, "disagree": 0, "too_close_to_tell": 1}, "on_each_pair's_order": {"agree": 4, "disagree": 0, "too_close_to_tell": 2}}}}}, "hops": [{"hop": 1, "cell": 1, "between_sites_of": "Zr", "barrier_eV": {"r²SCAN": 0.19, "PBEsol": 0.27, "RPBE": 0.18}, "end_over_start_eV": {"r²SCAN": -0.38, "PBEsol": -0.32, "RPBE": -0.27}, "substitution_energy_eV": {"r²SCAN": 2.76, "PBEsol": 2.84, "RPBE": 2.55}, "binding_to_the_vacancy_eV": {"r²SCAN": 0.33, "PBEsol": 0.32, "RPBE": 0.31}, "activation_over_the_host's_own_atom_eV": {"r²SCAN": -1.23, "PBEsol": -1.25, "RPBE": -1.24}, "barrier_of_the_host's_own_atom_eV": {"r²SCAN": 1.09, "PBEsol": 1.2, "RPBE": 1.11}, "vacancy's_formation_energy_with_no_guest_eV": {"r²SCAN": 4.15, "PBEsol": 4.43, "RPBE": 3.87}, "log10_of_the_hop's_rate_per_s": {"100 °C": {"r²SCAN": 10.4, "PBEsol": 9.2, "RPBE": 10.4, "spread": 1.2}, "400 °C": {"r²SCAN": 11.8, "PBEsol": 11.1, "RPBE": 11.8, "spread": 0.7}}, "in_r²SCAN": {"with_no_vacancy": {"distance_from_the_site_Å": 0.7, "neighbours": {"B": {"count": 4, "shortest_Å": 2.13, "mean_Å": 2.33}, "Zr": {"count": 5, "shortest_Å": 2.73, "mean_Å": 2.93}}, "charge_e": 0.0, "volume_Å³": 14.1, "moment_μB": 0.0}, "at_the_start": {"neighbours": {"B": {"count": 6, "shortest_Å": 2.09, "mean_Å": 2.35}, "Zr": {"count": 4, "shortest_Å": 2.9, "mean_Å": 2.96}}, "charge_e": 0.1, "volume_Å³": 14.8, "moment_μB": 0.0, "atoms_near": "B 1.54 0.60 -1.29; B 2.01 -0.91 -0.47; B -1.50 -0.51 -1.69; B -0.80 -2.04 -1.05; B 0.92 -2.26 -0.55; B 0.66 0.87 2.28; Zr 1.16 -1.64 2.09; Zr 2.61 1.18 0.80; Zr -0.17 2.79 1.01; B -2.52 -1.43 -0.75; Zr 0.71 -1.00 -2.74; B -2.27 2.23 0.30; B -0.27 -3.22 0.31; B 2.12 2.13 -1.43; B -0.04 -0.12 3.45; B 1.67 1.30 -2.87"}, "at_the_top": {"neighbours": {"B": {"count": 3, "shortest_Å": 2.03, "mean_Å": 2.11}, "Zr": {"count": 3, "shortest_Å": 2.81, "mean_Å": 3.07}}, "charge_e": 0.19, "volume_Å³": 14.8, "moment_μB": 0.0, "atoms_near": "B -0.94 -1.45 -1.06; B 2.05 -0.24 -0.54; B -1.54 1.16 0.97; B -1.17 2.44 -0.11; B -2.52 1.15 -0.32; Zr 0.38 2.09 1.84; B -0.20 -2.91 -0.39; B -1.00 -0.82 -2.72; Zr 1.27 -1.83 -2.04; B 2.71 1.28 -0.72; B -1.94 -2.40 -0.05; B 2.21 0.46 -2.14; B 2.56 -1.75 0.25; B 0.50 3.24 -0.26; Zr -3.08 -0.67 1.28; B 1.32 0.14 3.13; B 2.18 2.64 0.20; B 1.50 -3.10 0.13; B -1.91 1.19 2.63; Zr 3.17 0.37 1.50"}, "moving_most_across_the_top": "the guest", "at_the_end": {"neighbours": {"B": {"count": 6, "shortest_Å": 2.09, "mean_Å": 2.23}, "Zr": {"count": 6, "shortest_Å": 2.86, "mean_Å": 3.14}}, "charge_e": 0.17, "volume_Å³": 11.7, "moment_μB": 0.0}, "jump_Å": 2.79, "neighbours_left_behind": 7, "other_atoms_that_moved_over_1_Å": [], "band": [[0.0, 0.0], [0.5, 0.01], [1.2, 0.21], [1.9, 0.02], [2.3, -0.11], [2.7, -0.33], [2.8, -0.45]], "moved_with_spin": false, "rise_in_the_cell's_pressure_from_start_to_top_GPa": 0.29, "estimated_change_at_a_relaxed_volume_eV": {"barrier": 0.01}}, "notes_on_the_results": {"doubts": ["At the end, a host atom lies over 1 Å from its place in the hop of the host's own atom."]}}, {"hop": 2, "cell": 1, "between_sites_of": "Zr", "left_the_site": "With no vacancy beside it, the guest slid 1.2 Å off the site.", "doubts": ["At the start, the guest lies over 1 Å from its place in the hop of the host's own atom.", "Some of these results are doubtful; see the notes after them."], "barrier_eV": {"r²SCAN": 0.69, "PBEsol": 0.75, "RPBE": 0.67}, "end_over_start_eV": {"r²SCAN": 0.68, "PBEsol": 0.77, "RPBE": 0.68}, "substitution_energy_eV": {"r²SCAN": 3.17, "PBEsol": 3.42, "RPBE": 3.01}, "binding_to_the_vacancy_eV": {"r²SCAN": 0.26, "PBEsol": 0.33, "RPBE": 0.27}, "activation_over_the_host's_own_atom_eV": {"r²SCAN": -1.27, "PBEsol": -1.53, "RPBE": -1.31}, "barrier_of_the_host's_own_atom_eV": {"r²SCAN": 1.7, "PBEsol": 1.94, "RPBE": 1.72}, "vacancy's_formation_energy_with_no_guest_eV": {"r²SCAN": 3.8, "PBEsol": 4.2, "RPBE": 3.57}, "log10_of_the_hop's_rate_per_s": {"100 °C": {"r²SCAN": 3.6, "PBEsol": 2.8, "RPBE": 3.8, "spread": 1.0}, "400 °C": {"r²SCAN": 8.0, "PBEsol": 7.5, "RPBE": 8.1, "spread": 0.6}}, "in_r²SCAN": {"with_no_vacancy": {"distance_from_the_site_Å": 1.2, "neighbours": {"B": {"count": 4, "shortest_Å": 2.13, "mean_Å": 2.28}, "Zr": {"count": 6, "shortest_Å": 2.79, "mean_Å": 3.04}}, "charge_e": -0.16, "volume_Å³": 14.8, "moment_μB": 0.0}, "at_the_start": {"neighbours": {"B": {"count": 4, "shortest_Å": 2.14, "mean_Å": 2.18}, "Zr": {"count": 4, "shortest_Å": 2.91, "mean_Å": 3.11}}, "charge_e": 0.03, "volume_Å³": 15.3, "moment_μB": 0.0, "atoms_near": "B -0.40 -1.23 1.70; B 1.32 -1.63 -0.52; B 0.58 1.87 1.01; B -0.55 -2.14 0.25; B -0.94 0.02 2.66; B 0.88 -1.70 -2.14; Zr 0.65 2.57 -1.19; B -0.12 1.79 2.45; Zr 2.53 0.17 -1.67; Zr -0.25 0.18 -3.12; B 0.23 -3.06 -1.11; Zr -2.19 -1.96 -1.64; B -2.62 0.49 -2.05; B 3.00 -1.56 0.02; B 2.09 2.57 0.83; B -0.79 -2.83 1.86; B -2.62 0.71 2.21; B -1.73 2.06 -2.24; Zr -2.95 -1.58 1.26"}, "at_the_top": {"neighbours": {"B": {"count": 6, "shortest_Å": 2.12, "mean_Å": 2.36}, "Zr": {"count": 3, "shortest_Å": 2.93, "mean_Å": 3.14}}, "charge_e": 0.3, "volume_Å³": 13.6, "moment_μB": 0.0, "atoms_near": "B -0.32 -1.41 -1.55; B -1.89 -1.07 0.52; B 1.42 -1.40 -1.03; B 1.99 -1.35 0.71; B -1.07 2.27 0.09; B 0.52 2.46 -0.21; B -0.01 2.37 1.53; B -1.75 1.75 1.40; Zr 0.99 0.36 -2.74; B -2.54 0.09 1.61; Zr -0.05 -3.04 0.19; B 1.06 -1.71 2.32; B -2.26 -2.08 -0.79; B 1.65 2.47 -1.40; Zr 3.32 0.56 -0.70; B -0.73 -1.51 -3.16"}, "moving_most_across_the_top": "the guest", "at_the_end": {"neighbours": {"B": {"count": 5, "shortest_Å": 2.15, "mean_Å": 2.25}, "Zr": {"count": 5, "shortest_Å": 2.74, "mean_Å": 3.24}}, "charge_e": 0.27, "volume_Å³": 13.4, "moment_μB": 0.0}, "jump_Å": 2.32, "neighbours_left_behind": 5, "other_atoms_that_moved_over_1_Å": [], "band": [[0.0, 0.0], [0.1, 0.02], [0.5, 0.15], [1.0, 0.36], [1.6, 0.64], [1.9, 0.68], [2.1, 0.66], [2.3, 0.64]], "moved_with_spin": false, "rise_in_the_cell's_pressure_from_start_to_top_GPa": 0.11, "estimated_change_at_a_relaxed_volume_eV": {"barrier": 0.0}}, "notes_on_the_results": {"doubts": ["The end lies under 0.05 eV below the top, on the band or in the single points, so the guest may fall straight back."]}}, {"hop": 3, "cell": 2, "between_sites_of": "Zr", "barrier_eV": {"r²SCAN": 0.6, "PBEsol": 0.72, "RPBE": 0.59}, "end_over_start_eV": {"r²SCAN": 0.5, "PBEsol": 0.64, "RPBE": 0.53}, "substitution_energy_eV": {"r²SCAN": 2.38, "PBEsol": 2.33, "RPBE": 2.24}, "binding_to_the_vacancy_eV": {"r²SCAN": 0.21, "PBEsol": 0.17, "RPBE": 0.21}, "activation_over_the_host's_own_atom_eV": {"r²SCAN": -1.16, "PBEsol": -1.15, "RPBE": -1.19}, "barrier_of_the_host's_own_atom_eV": {"r²SCAN": 1.54, "PBEsol": 1.71, "RPBE": 1.58}, "vacancy's_formation_energy_with_no_guest_eV": {"r²SCAN": 5.12, "PBEsol": 5.4, "RPBE": 4.78}, "log10_of_the_hop's_rate_per_s": {"100 °C": {"r²SCAN": 4.8, "PBEsol": 3.2, "RPBE": 4.9, "spread": 1.7}, "400 °C": {"r²SCAN": 8.7, "PBEsol": 7.8, "RPBE": 8.7, "spread": 0.9}}, "in_r²SCAN": {"with_no_vacancy": {"distance_from_the_site_Å": 0.6, "neighbours": {"B": {"count": 6, "shortest_Å": 2.14, "mean_Å": 2.28}, "Zr": {"count": 5, "shortest_Å": 2.78, "mean_Å": 2.98}}, "charge_e": 0.09, "volume_Å³": 12.3, "moment_μB": 0.0}, "at_the_start": {"neighbours": {"B": {"count": 6, "shortest_Å": 2.07, "mean_Å": 2.26}, "Zr": {"count": 4, "shortest_Å": 2.96, "mean_Å": 3.07}}, "charge_e": 0.19, "volume_Å³": 13.0, "moment_μB": 0.0, "atoms_near": "B 1.57 -0.02 -1.35; B -0.32 -2.02 -0.46; B -1.23 -1.47 0.98; B 0.87 0.66 1.96; B 0.76 1.44 -1.80; B -2.52 -0.36 0.45; B 0.02 2.09 1.70; Zr 2.45 1.62 0.38; Zr -1.48 0.38 2.54; Zr -0.36 -1.02 -2.78; B -1.49 2.66 1.22; B -0.39 2.71 -1.82; Zr -2.79 1.36 -1.32; B -1.15 3.20 -0.38; B 3.29 -0.37 -0.92; B -1.04 -2.06 2.64; B 2.53 0.22 2.43; B 0.88 -3.32 -0.87"}, "at_the_top": {"neighbours": {"B": {"count": 5, "shortest_Å": 1.99, "mean_Å": 2.28}, "Zr": {"count": 3, "shortest_Å": 2.98, "mean_Å": 3.18}}, "charge_e": 0.32, "volume_Å³": 13.5, "moment_μB": 0.0, "atoms_near": "B 0.30 1.19 -1.57; B -1.73 -0.91 -0.55; B 1.99 0.78 -1.06; B -0.41 -2.15 -0.94; B -0.41 1.75 1.87; B -2.61 -0.37 0.86; B 2.62 -0.84 -0.70; B 1.24 1.33 2.33; Zr 1.13 2.75 0.27; Zr 1.27 -0.97 -2.83; Zr -1.64 0.12 -2.87; B -0.50 2.60 -2.05; B 0.08 -3.36 0.22; B 1.81 -0.33 2.88; B -2.04 -2.25 -1.60; B 0.76 -1.83 2.96; B -2.36 -0.93 2.52; Zr -2.17 -2.71 0.93"}, "moving_most_across_the_top": "the guest", "at_the_end": {"neighbours": {"B": {"count": 5, "shortest_Å": 2.04, "mean_Å": 2.15}, "Zr": {"count": 4, "shortest_Å": 2.86, "mean_Å": 3.24}}, "charge_e": 0.28, "volume_Å³": 13.1, "moment_μB": 0.0}, "jump_Å": 2.24, "neighbours_left_behind": 6, "other_atoms_that_moved_over_1_Å": [], "band": [[0.0, 0.0], [0.5, 0.05], [0.9, 0.16], [1.4, 0.49], [1.7, 0.58], [1.9, 0.55], [2.2, 0.5]], "moved_with_spin": false, "rise_in_the_cell's_pressure_from_start_to_top_GPa": 0.24, "estimated_change_at_a_relaxed_volume_eV": {"barrier": 0.02}}}, {"hop": 4, "cell": 3, "between_sites_of": "Zr", "doubts": ["Some of these results are doubtful; see the notes after them."], "barrier_eV": {"r²SCAN": 1.04, "PBEsol": 1.09, "RPBE": 0.97}, "end_over_start_eV": {"r²SCAN": 0.18, "PBEsol": 0.23, "RPBE": 0.18}, "substitution_energy_eV": {"r²SCAN": 1.87, "PBEsol": 1.84, "RPBE": 1.75}, "binding_to_the_vacancy_eV": {"r²SCAN": -0.02, "PBEsol": -0.05, "RPBE": 0.01}, "activation_over_the_host's_own_atom_eV": {"r²SCAN": 0.22, "PBEsol": 0.4, "RPBE": 0.04}, "barrier_of_the_host's_own_atom_eV": {"r²SCAN": 0.85, "PBEsol": 0.74, "RPBE": 0.92}, "vacancy's_formation_energy_with_no_guest_eV": {"r²SCAN": 3.72, "PBEsol": 4.1, "RPBE": 3.45}, "log10_of_the_hop's_rate_per_s": {"100 °C": {"r²SCAN": -1.2, "PBEsol": -1.8, "RPBE": -0.2, "spread": 1.6}, "400 °C": {"r²SCAN": 5.3, "PBEsol": 5.0, "RPBE": 5.9, "spread": 0.9}}, "in_r²SCAN": {"with_no_vacancy": {"distance_from_the_site_Å": 0.4, "neighbours": {"B": {"count": 6, "shortest_Å": 2.12, "mean_Å": 2.27}, "Zr": {"count": 6, "shortest_Å": 2.93, "mean_Å": 3.13}}, "charge_e": 0.1, "volume_Å³": 12.7, "moment_μB": 0.0}, "at_the_start": {"neighbours": {"B": {"count": 6, "shortest_Å": 2.11, "mean_Å": 2.27}, "Zr": {"count": 5, "shortest_Å": 2.94, "mean_Å": 3.18}}, "charge_e": 0.26, "volume_Å³": 14.1, "moment_μB": 0.0, "atoms_near": "B -0.12 -0.26 2.09; B 1.43 0.13 -1.56; B -1.59 0.42 1.48; B 0.04 -0.81 -2.08; B -1.59 -0.19 -1.83; B 2.50 0.22 -0.29; B 0.67 -1.96 1.83; Zr 1.68 -2.26 -0.83; B -0.17 -2.87 0.74; Zr -0.24 1.80 -2.41; B -3.00 -0.50 0.87; Zr -2.70 1.72 -0.38; Zr 2.52 -0.24 2.18; Zr -1.38 -2.76 -1.37; B -1.86 2.12 1.91"}, "at_the_top": {"neighbours": {"B": {"count": 3, "shortest_Å": 2.09, "mean_Å": 2.2}, "Zr": {"count": 3, "shortest_Å": 2.94, "mean_Å": 3.14}}, "charge_e": 0.29, "volume_Å³": 16.1, "moment_μB": 0.0, "atoms_near": "B -1.61 -1.00 0.88; B -0.06 -1.63 1.42; B -1.83 0.71 1.27; B -1.45 2.18 0.22; B 1.41 -1.24 -2.14; Zr -2.72 0.33 -1.06; B 2.54 -1.16 -0.93; Zr -0.24 0.40 -3.06; B -1.39 2.21 -1.70; Zr 2.55 -1.63 1.53; B -1.60 -1.57 -2.54; B 0.49 -1.58 2.98; B 0.05 -2.16 -2.70; B -2.94 -1.92 0.20; B 3.53 -0.06 -0.04; B 0.72 -3.32 1.16; B 1.20 2.50 -2.27"}, "moving_most_across_the_top": "the guest", "at_the_end": {"neighbours": {"B": {"count": 6, "shortest_Å": 2.08, "mean_Å": 2.24}, "Zr": {"count": 4, "shortest_Å": 2.81, "mean_Å": 3.0}}, "charge_e": 0.15, "volume_Å³": 14.6, "moment_μB": 0.0}, "jump_Å": 4.07, "neighbours_left_behind": 11, "other_atoms_that_moved_over_1_Å": [], "band": [[0.0, 0.0], [0.5, 0.18], [1.0, 0.74], [1.5, 1.07], [2.2, 0.94], [2.8, 0.93], [3.6, 0.59], [4.1, 0.22]], "other_bands'_tops_eV": ["1.07"], "moved_with_spin": false, "rise_in_the_cell's_pressure_from_start_to_top_GPa": -0.18, "estimated_change_at_a_relaxed_volume_eV": {"barrier": -0.01}}, "notes_on_the_results": {"doubts": ["At the end, the guest lies over 1 Å from its place in the hop of the host's own atom."]}}], "run_times": ["r²SCAN relaxations and elastic bands in our DFT code, for a hop into a vacancy, 8 runs (119 atoms): 21 to 40 s each on one H200.", "searches for lower electronic states, and single points in r²SCAN, PBEsol and RPBE, in our DFT code, 13 runs (119 to 120 atoms): 20 to 64 s each on one H200.", "a search for paths on the learned potential PET-MAD-S 1.6, 4 runs (119 atoms): 37 to 774 s each on 4 vCPUs (AMD EPYC, Intel Xeon).", "r²SCAN relaxations in our DFT code, of a guest on the host's site, 4 runs (120 atoms): 112 to 196 s each on 8 vCPUs (AMD EPYC).", "r²SCAN relaxation of an element's crystal in our DFT code, 2 runs (1 to 2 atoms): 9 to 12 s each on 8 vCPUs (AMD EPYC).", "PBEsol relaxation of an element's crystal in our DFT code, 2 runs (1 to 2 atoms): 7 to 8 s each on 8 vCPUs (AMD EPYC).", "RPBE relaxation of an element's crystal in our DFT code, 2 runs (1 to 2 atoms): 8 to 9 s each on 8 vCPUs (AMD EPYC).", "searches for lower electronic states, and single points in r²SCAN, PBEsol and RPBE, in our DFT code, 2 runs (120 atoms): 23 to 24 s each on one H100."]}